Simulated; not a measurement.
{"formula": "La3Bi2Se", "space_group": "Immm", "property": "electric field gradients and quadrupole couplings", "method": {"name": "r²SCAN+rVV10", "program": "dft", "known_error": "In our tests on 74 crystals, 83 quadrupole couplings of various elements lay typically 10% from the measured ones, and within 25% four times in five, though small ones can be far off."}, "notes": ["The gradients are for atoms at rest. Vzz is the tensor's principal value of largest size. A coupling is the size of eQVzz/h, for the isotope's tabulated quadrupole moment Q (Stone, IAEA, INDC(NDS)-0833, 2021, and for Bi arXiv:2503.19488). A site's number counts its element's sites in the structure's order. The gradients are calculated with harder PAW data than usual, which can change the gradients at elements other than Bi by about a tenth.", "Spin–orbit coupling is left out, which can move the gradients at and beside Bi. In our tests it moved some heavy elements' by next to nothing, and Bi's in Bi₂Se₃ by over half."], "caution": "Some of these results are doubtful; see the notes after them.", "structure": {"cell": {"a": 4.563, "b": 6.47, "c": 13.658}, "sites": [["La", "2a", 0, 0, 0], ["La", "4i", 0, 0, 0.3415], ["Bi", "4j", 0.5, 0, 0.1696], ["Se", "2d", 0.5, 0, 0.5]], "relaxed_in": "r²SCAN+rVV10", "starting_structure": "a guess, made by putting other elements into a known structure and scaling its cell"}, "values": {"sites": {"La1": {"Vzz_1e21_V_per_m2": 8.55, "asymmetry": 0.08, "isotope": "139La", "quadrupole_coupling_size_MHz": 42.6, "highest_NQR_line_MHz": 9.12}, "La2": {"Vzz_1e21_V_per_m2": -3.36, "asymmetry": 0.29, "isotope": "139La", "quadrupole_coupling_size_MHz": 16.7, "highest_NQR_line_MHz": 3.56}, "Bi": {"Vzz_1e21_V_per_m2": -1.36, "asymmetry": 0.52, "Vzz_axis": "along a", "isotope": "209Bi", "quadrupole_coupling_size_MHz": 13.9, "highest_NQR_line_MHz": 2.27}, "Se": {"Vzz_1e21_V_per_m2": -2.01, "asymmetry": 0.38}}}, "ground_state": {"method": "r²SCAN+rVV10", "program": "dft", "energy_above_hull_meV_per_atom": 19, "magnetic_order": "none"}, "notes_on_the_results": {"notes": ["At Bi, a coarser mesh of k-points changes the gradient by 13%.", "By Löwdin's projections, Bi's p orbital along the axis of Vzz holds 1.28 electrons, and the two across it 1.28 each on average. These counts move charge from anions to cations, so they compare only between sites with like neighbours, and to about 0.03 electron. In our tests an imbalance of under 0.2 electron followed the gradient poorly.", "At La1, La2 and Se, a coarser mesh of k-points may change the gradient by up to a quarter, or by 0.04 × 10²¹ V/m² where it is small."]}, "run_times": {"this_property": ["r²SCAN+rVV10 single point with electric field gradients, 2 runs (6 atoms, 800 eV cutoff): 32 s (1,944 k-points) and 45 s (960 k-points) on 16 vCPUs.", "r²SCAN+rVV10 single point (6 atoms, 480 k-points): 35 s on 4 vCPUs (AMD EPYC).", "Together these used 23 vCPU-minutes."]}}